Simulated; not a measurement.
{"formula": "SrPbO3", "space_group": "Pnma", "property": "the gap in a hybrid whose exact exchange follows the crystal's screening at every distance", "method": {"name": "a range-separated dielectric-dependent hybrid, starting from the crystal as relaxed in r²SCAN", "program": "dft", "run_in": "DD-RSH-CAM with spin–orbit coupling", "in_general": "DD-RSH-CAM (Chen et al., 2018, Phys. Rev. Materials 2, 073803) has full exact exchange at short range, and at long range a share 1/ε∞, by r²SCAN. Elements beyond Ni bring spin–orbit coupling, except beside some lanthanides. Zero-point motion is omitted. On 37 semiconductors without O or Cu, at measured cells, its mean error was 0.16 eV, and plain HSE06's 0.22. Many oxides' gaps are 0.5 to 1 eV too wide. The DFT code gives the permittivity, the screening and the levels. Our own scripts fit the range, and find the band edges, taking levels between the k-mesh's points from a like hybrid of shorter range."}, "notes": ["The DFT code calculated the crystal as relaxed in r²SCAN, with no atom moved, and made its orbitals self-consistent in the dielectric-dependent hybrid DD-RSH-CAM. Here its share of exact exchange falls from 100% at short range to 17.5% at long range, and the rest is PBE's. The share is half way down when two electrons are 0.36 Å apart."], "values": {"band_gap_by_DD-RSH-CAM_in_eV": 1.77, "excess_of_the_least_direct_gap_over_the_band_gap_by_DD-RSH-CAM_in_eV": 0, "electronic_permittivity_by_r²SCAN": 5.72, "inverse_range_of_the_screening_in_Å⁻¹": 1.33}, "structure": {"cell": {"a": 6.013, "b": 8.355, "c": 5.876}, "sites": [["Sr", "4c", 0.0491, 0.25, 0.4875], ["Pb", "4a", 0, 0, 0], ["O", "4c", 0.4639, 0.25, 0.597], ["O", "8d", 0.2045, 0.5511, 0.7016]], "relaxed_in": "r²SCAN", "starting_structure": "a measured one from the Crystallography Open Database"}, "notes_on_the_results": {"notes": ["The share at long range is the inverse of the electronic permittivity, which by perturbation theory in r²SCAN is 5.72, the mean of the principal values 5.66, 5.71 and 5.81.", "The inverse range, μ = 1.33 Å⁻¹, is fitted to the screening, as calculated at 1238 wavevectors in the random-phase approximation on r²SCAN's bands.", "Band gap in DD-RSH-CAM, with spin–orbit coupling: 1.77 eV, direct, at Γ. Without the coupling the band gap is 1.81 eV. The change that the coupling makes was found on a coarser k-mesh."]}, "run_times": {"this_calculation": ["r²SCAN DFPT permittivity and Born charges with their ground state (20 atoms, 90 k-points, further k-points of its own for the field's response): 39 s on 16 vCPUs (AMD EPYC).", "RPA@r²SCAN dielectric matrix at one q-point with its ground state (20 atoms, 2 k-points, 1,232 empty bands, 150 eV screening cutoff): 48 s on 16 vCPUs (AMD EPYC).", "DD-RSH-CAM single point, 2 runs (20 atoms): 45 s (3×3×3 k-mesh) and 2.0 min (64 k-points) on 16 vCPUs.", "DD-RSH-CAM's screened stand-in single point with band energies, 2 runs (20 atoms): 2.1 min (3×3×3 k-mesh, bands at 9 k-points) and 5.3 min (64 k-points, bands at 2 k-points) on 16 vCPUs (Intel Xeon).", "r²SCAN+SOC single point with band energies (20 atoms, 24 k-points, with a search for the band edges over many further k-points): 17 s on 16 vCPUs (AMD EPYC).", "DD-RSH-CAM+SOC single point (20 atoms, 3×3×3 k-mesh): 14 min on 16 vCPUs (Intel Xeon).", "Together these used 7.0 vCPU-hours."]}}